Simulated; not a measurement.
{"formula": "MgCdSn2As4", "space_group": "I-4", "property": "point defect", "of": {"defect": "Li on Mg's site"}, "method": {"name": "r²SCAN+rVV10 supercell at one k-point, searched from several starting structures in PBEsol, corrected for its size, and set against HSE06's band edges", "program": "VASP 6.6.1, with our DFT code for the band edges and the permittivity, and pydefect 0.10.1 for the correction", "known_error": "Twenty-four acceptors' levels were 0.26 eV from measured ones on average, and mostly too deep; formation energies were 0.5 eV off for Schottky and Frenkel pairs, nearly all in halides, and a like calculation of neutral oxygen vacancies was 0.8 eV off."}, "notes": ["Charges from +1 to −1 were calculated, in a supercell of 48 atoms whose images lie 11.3 Å apart. There, at one mean-value k-point, away from Γ, VASP relaxed eight defect structures with PBEsol, and then, with r²SCAN+rVV10, the best at each charge that the defect held. A relaxation stops, often at its first step in the second functional, once it is predicted to gain under 4 meV more in the first or 8 meV in the second, and that gain is counted. One that runs out of steps may have up to 50 meV left. The size correction (after Kumagai and Oba) uses a static permittivity of 13.8 to 14.3 by axis.", "Only the nearest neighbours are listed, so longer bonds may be left out."], "caution": "The crystal's structure or ground state is in some doubt; see the notes after the results.", "values": {"host_band_gap_eV": 0.84, "stable_charges": [0, -1], "transition_levels": [{"charges": "0/-1", "above_valence_band_eV": 0.02, "below_conduction_band_eV": 0.82, "kind": "shallow acceptor"}], "formation_energy_with_fermi_level_at_valence_band_top_eV": {"0": 0.95, "-1": 0.97}, "formation_energy_with_fermi_level_in_mid_gap_eV": 0.55, "growth_for_these_energies": {"favours_the_defect": "most", "chemical_potentials_from_elements_at_0_K_eV": {"Li": -1.23, "Mg": -1.4}, "in_equilibrium_with": ["solid MgSnAs₂ from the Materials Project", "solid SnAs from the Materials Project", "solid SnAs₃ (structure by analogy)", "solid LiMgAs from the Materials Project"]}}, "structure": {"cell": {"a": 6.094, "c": 11.909}, "sites": [["Mg", "2a", 0, 0, 0], ["Cd", "2c", 0, 0.5, 0.25], ["Sn", "2b", 0, 0, 0.5], ["Sn", "2d", 0, 0.5, 0.75], ["As", "8g", 0.2469, 0.2521, 0.8765]], "relaxed_in": "r²SCAN+rVV10", "starting_structure": "a calculated one from the Open Quantum Materials Database"}, "ground_state": {"method": "r²SCAN+rVV10", "program": "our DFT code", "energy_above_hull_meV_per_atom": 0, "magnetic_order": "none"}, "notes_on_the_results": {"notes": ["Aligned by the mean electrostatic potential, HSE06's valence-band top lies 0.16 eV below r²SCAN+rVV10's, and its conduction-band bottom 0.15 eV above r²SCAN+rVV10's, whose gap is 0.53 eV with the supercell's settings. These values leave out spin–orbit coupling, which narrows the ground state's gap by 0.08 eV. Unless it is said below, a deep level stays put while those edges move, so its depth changes by that edge's shift.", "The level (0/−1) is shallow: no deeper state of its hole was found by a search that began in PBEsol, and a hydrogen-like model with a calculated band mass of 0.29 free-electron masses binds it by roughly 0.02 eV.", "At a charge of −1, it has 4 As at 2.49 Å, where Mg had 4 As at 2.61 Å.", "The remaining notes are on the crystal's structure and ground state.", "At its size, the gap in r²SCAN+rVV10 is typically 20 to 40% too narrow, by our tests, and can be under half the real one."]}, "run_times": {"this_property": ["Our DFT code, r²SCAN single point, 2 runs (8 atoms): 11 s (4×4×4 k-mesh) and 19 s (200 k-points) on 4 vCPUs (AMD EPYC).", "Our DFT code, r²SCAN single point with band energies, 3 runs (8 atoms, 5×5×5 k-mesh): from 12 s (bands at 3 k-points) to 30 s (bands at 97 k-points) on 4 vCPUs (AMD EPYC), summing to 56 s.", "Our DFT code, HSE06 single point (8 atoms, 75 k-points): 43 s on 16 vCPUs (AMD EPYC).", "Our DFT code, r²SCAN DFPT Γ-point phonons, permittivity and Born charges with their ground state (8 atoms, 200 k-points, further k-points of its own for the field's response): 2.8 min on 16 vCPUs (AMD EPYC).", "pydefect, finite-size charge corrections, 7 runs: 2 to 3 s each on 4 vCPUs, summing to 15 s.", "Its runs, timed or not, include those on the perfect crystal, and any on an element, but not those behind its hull of competing phases."]}}